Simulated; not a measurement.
{"formula": "Pb5ZrTi4O15", "space_group": "Cmm2", "property": "large polarons", "method": {"name": "r²SCAN, by Fröhlich's model and Feynman's solution of it, from the band masses, the Born charges and the vibrations at Γ", "program": "dft", "known_error": "In our tests on six simple semiconductors and halides, the electrons' coupling lay within 20% of the value that follows from measurements in five (listed by Devreese, arXiv:cond-mat/0004497) and was half of it in CuCl (whose measured phonon we took from memory), and holes, edges of d or f bands and compounds of Pb, Bi or Po weren't tested."}, "notes": ["Spin–orbit coupling is left out. Where an edge is made of the levels of Pb, other than s levels, it can change that carrier's mass severalfold, and the other values change with the mass.", "Masses are in electron masses, at the polar phonons' energy from each band edge, and α is the Fröhlich coupling. The model leaves out short-range forces, which can trap a carrier whatever its α.", "The remaining notes are on the crystal's structure and ground state.", "The gap in r²SCAN is typically 20 to 30% too narrow, by our tests."], "structure": {"cell": {"a": 5.526, "b": 27.645, "c": 4.381}, "sites": [["Pb", "2a", 0, 0, 0], ["Pb", "4e", 0, 0.2004, -0.0056], ["Pb", "4e", 0, 0.3974, 0.9962], ["Zr", "2b", 0, 0.5, 0.4433], ["Ti", "4e", 0, 0.1025, 0.4478], ["Ti", "4e", 0, 0.2991, 0.4461], ["O", "2b", 0, 0.5, 0.8924], ["O", "4c", 0.25, 0.25, 0.3507], ["O", "4e", 0, 0.103, 0.8459], ["O", "4e", 0, 0.2997, 0.8443], ["O", "8f", 0.2403, 0.0529, 0.3517], ["O", "8f", 0.2484, 0.3485, 0.3477]], "relaxed_in": "r²SCAN", "starting_structure": "a calculated one from the Materials Project"}, "values": {"electron_frohlich_coupling": 2.85, "electron_polaron_binding_meV": 177, "electron_polaron_mass_m_e": 2.8, "hole_frohlich_coupling": 1.79, "hole_polaron_binding_meV": 110, "hole_polaron_mass_m_e": 0.85, "mean_longitudinal_polar_phonon_meV": 60}, "ground_state": {"method": "r²SCAN", "program": "dft", "energy_above_hull_meV_per_atom": 10, "magnetic_order": "none"}, "notes_on_the_results": {"notes": ["ε∞ is 5.92 and ε₀ is 58.3, and 1/ε∞ − 1/ε₀, as a mean over directions, is 0.149. The longitudinal polar modes that screen most lie between 26 and 99 meV. One mean stands for them only roughly.", "Electrons: the conductivity mass is 1.2, and α uses ⟨√m⟩² = 1.5. Summed over the polar modes, α is 2.85, and with a mean phonon of 60 meV the length √(ħ/2mω) is 6.5 Å. The polaron is bound by 177 meV, and its mass is 2.8. With the band's anisotropy, the coupling adds to the polaron's mass, to first order, as α = 3.86 would in a round band. By direction and band, the masses run from about 0.70 to 26 or more, so one mass stands for them only roughly. At 0.72 Å⁻¹ from this edge the band is still within 0.04 eV of it, so these carriers' values are rough.", "Holes: the conductivity mass is 0.59, and α uses ⟨√m⟩² = 0.59. Summed over the polar modes, α is 1.79, and with a mean phonon of 60 meV the length √(ħ/2mω) is 10.4 Å. The polaron is bound by 110 meV, and its mass is 0.85. By direction and band, the masses run from about 0.34 to 1.1 or more, so one mass stands for them only roughly.", "Each band within 0.12 eV of an edge is calculated out to 0.4 Å⁻¹ from it, and interpolated smoothly between the calculated directions. The conductivity mass is from the carriers' mean squared speed in those bands, by Boltzmann's weights. Their kT is set to two fifths of the phonons' energy, so that a parabolic band's current would be carried at that energy.", "For the coupling and the range of masses, a band is taken as a parabola in each direction, which understates α and the polaron's mass where it flattens further out. Where it doesn't reach the phonons' energy, the parabola is fitted where it comes nearest to that, and is rough. In the coupling, a split-off band counts by its Boltzmann factor at 300 K, or is left out if it's over 0.04 eV away and flat in some direction. A polaron's mass is the conductivity mass times the factor that Feynman's whole solution gives for the ellipsoid that best fits its band."]}, "run_times": {"this_property": ["r²SCAN DFPT Γ-point phonons, permittivity and Born charges with their ground state (25 atoms, 30 k-points, further k-points of its own for the field's response): 2.4 min on 16 vCPUs (AMD EPYC).", "r²SCAN DFPT Γ-point phonons with their ground state (25 atoms, 100 k-points): 3.1 min on 16 vCPUs (AMD EPYC).", "r²SCAN single point with band energies, 2 runs (25 atoms, 30 k-points): 21 s (bands at 56 k-points) and 27 s (bands at 91 k-points) on 16 vCPUs (AMD EPYC).", "r²SCAN single point with band energies (25 atoms, 30 k-points, bands at 169 k-points): 7.2 min on 4 vCPUs (Intel Xeon).", "Together these used 2.2 vCPU-hours."]}}